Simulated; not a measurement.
{"formula": "C16H14N2O5", "space_group": "P-1", "property": "orbital make-up of the electronic states", "method": {"name": "r²SCAN+rVV10, with Löwdin's projections of the states", "program": "our DFT code", "known_error": "In our tests on 61 crystals, our DFT code and VASP agreed within 0.05 eV on a centre and 1 point on a share nine times in ten, but another choice of orbitals often changes a share by 10 to 60% of itself, and typically moves a centre by 0.1 eV, or by 0.3 for an early metal's d and 0.7 for a metal's p."}, "notes": ["Our DFT code projects the states on free atoms' orbitals, made orthogonal by Löwdin's method, and our own script averages over energy, so counts and shares are approximate.", "A shell's centre is the mean energy of the middle 80% of its filled states, over all its element's atoms, and its marks are the means around their 10% and 90% points. Its count includes its share of the bonds, so a formally empty shell has one too.", "What a shell has below the lowest energy that is counted, as in the 2s bands of N, O and F, is left out, so its count can be short.", "Energies are from the valence-band top, and states are counted down to −12 eV. A shell may have gaps between its marks, so its centre is a mean and needn't be a level. Weight in a distant band can pull a mark far out, and the centre too.", "The shares of the highest filled and the lowest empty state are means over any states that are degenerate with them. Those within 0.3 eV can differ, since a flatter band nearby can outweigh that state.", "The rest of the states lies in shells that aren't named, such as most elements' outer s, or in no orbital, as between the atoms."], "caution": "The crystal's structure or ground state is in some doubt; see the notes after the results.", "values": {"filled_shells": {"C 2p": {"electrons_per_atom": 2.7, "centre_eV": -5.35, "lower_mark_eV": -9.6, "upper_mark_eV": -1.8}, "H 1s": {"electrons_per_atom": 0.6, "centre_eV": -5.9, "lower_mark_eV": -9.9, "upper_mark_eV": -3.6}, "O 2p": {"electrons_per_atom": 4.4, "centre_eV": -4.7, "lower_mark_eV": -9.4, "upper_mark_eV": -2.2}, "N 2p": {"electrons_per_atom": 1.8, "centre_eV": -8.85, "lower_mark_eV": -9.7, "upper_mark_eV": -7.3}}, "shares_within_0.3_eV_of_the_valence_band_top_percent": {"C 2p": 79, "O 2p": 17, "H 1s": 2, "N 2p": 1, "the rest": 1}, "shares_within_0.3_eV_of_the_conduction_band_bottom_percent": {"C 2p": 41, "O 2p": 36, "N 2p": 21, "the rest": 2}, "shares_of_the_highest_filled_state_percent": {"C 2p": 79, "O 2p": 18, "H 1s": 2, "N 2p": 1, "the rest": 1}, "shares_of_the_lowest_empty_state_percent": {"C 2p": 41, "O 2p": 36, "N 2p": 20, "the rest": 2}}, "structure": {"cell": {"a": 6.76, "b": 7.514, "c": 15.144, "alpha": 83.15, "beta": 73.43, "gamma": 67.78}, "sites": [["C", "2i", 0.0562, 0.4313, 0.3634], ["C", "2i", 0.1409, 0.2243, 0.3376], ["C", "2i", 0.1546, 0.1693, 0.2516], ["C", "2i", 0.2233, 0.1219, 0.8992], ["C", "2i", 0.2408, 0.0744, 0.8113], ["C", "2i", 0.2123, 0.079, 0.4018], ["C", "2i", 0.2278, 0.038, 0.0637], ["C", "2i", 0.2355, 0.9745, 0.2273], ["C", "2i", 0.2594, 0.9845, 0.9717], ["C", "2i", 0.2598, 0.916, 0.1367], ["C", "2i", 0.3051, 0.8831, 0.7912], ["C", "2i", 0.2965, 0.8825, 0.3803], ["C", "2i", 0.3038, 0.834, 0.2937], ["C", "2i", 0.3171, 0.7916, 0.9469], ["C", "2i", 0.343, 0.7404, 0.8591], ["C", "2i", 0.379, 0.735, 0.4498], ["H", "2i", 0.177, 0.4635, 0.3872], ["H", "2i", 0.0995, 0.2811, 0.2025], ["H", "2i", 0.0943, 0.5323, 0.5799], ["H", "2i", 0.02, 0.5244, 0.3045], ["H", "2i", 0.2104, 0.1841, 0.7587], ["H", "2i", 0.1786, 0.1897, 0.0749], ["H", "2i", 0.2451, 0.0321, 0.5264], ["H", "2i", 0.2506, 0.7472, 0.5144], ["H", "2i", 0.3147, 0.7618, 0.1277], ["H", "2i", 0.3684, 0.6827, 0.2764], ["H", "2i", 0.3402, 0.6798, 0.9992], ["H", "2i", 0.3873, 0.5921, 0.8425], ["H", "2i", 0.4358, 0.5903, 0.4238], ["H", "2i", 0.5172, 0.7526, 0.4672], ["O", "2i", -0.0517, 0.56, 0.1349], ["O", "2i", 0.2516, 0.3746, 0.9622], ["O", "2i", 0.1985, 0.1387, 0.4842], ["O", "2i", 0.2839, 0.9671, 0.643], ["O", "2i", 0.3901, 0.6633, 0.6804], ["N", "2i", 0.1703, 0.3256, 0.9107], ["N", "2i", 0.3288, 0.8338, 0.6991]], "relaxed_in": "r²SCAN+rVV10", "starting_structure": "a measured one from the Crystallography Open Database"}, "ground_state": {"method": "r²SCAN+rVV10", "program": "our DFT code", "energy_above_hull_meV_per_atom": 377, "magnetic_order": "none"}, "notes_on_the_results": {"notes": ["The remaining notes are on the crystal's structure and ground state.", "The crystal's relaxation moved far from the starting structure.", "Its volume ends 7% smaller than in the measured structure from which it began. The calculation leaves out thermal and zero-point expansion.", "In our tests on crystals of molecules, so narrow a gap in r²SCAN+rVV10 was typically 25 to 40% narrower than HSE06's, which may itself be too narrow."]}, "run_times": {"this_property": ["Our DFT code, r²SCAN+rVV10 single point with density of states (74 atoms, 48 k-points, 288-point k-mesh for the density of states): 7.5 min on 16 vCPUs (Intel Xeon)."]}}